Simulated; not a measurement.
{"property": "core-level binding energies and their shifts (XPS)", "surface": "α-cristobalite SiO₂(101) with 4.9 single silanols per nm²", "species": "What this step leaves on the surface.", "step": "Co-reactant's ligand exchange, on α-cristobalite SiO₂(101) with 4.9 single silanols per nm²: first Sb(OEt)₃ binds at O–H and loses OEt as EtOH; and in this step H₂S replaces the grafted group's OEt with SH, releasing EtOH", "equation": "O–Sb(OEt)₂* + H₂S → O–Sb(OEt)(SH)* + EtOH", "notation": "A star marks what is bound to the surface. The atoms before a grafted atom count the surface's hydrogens that its ligands have taken, and it may be bonded to more. OEt is ethoxo.", "molecules": ["Sb(OEt)₃, triethoxoantimony", "H₂S, hydrogen sulfide", "EtOH, ethanol"], "structure_from": "r²SCAN+rVV10 in our DFT code relaxed it, after a search with a learned potential. In that functional the step's energy is +0.03 eV, where a negative one is downhill. That doesn't show that the step occurs, and the product may have lower forms.", "series": ["Core levels after a step on α-cristobalite SiO₂(101) with 4.9 single silanols per nm²: first SbL₃ binds at O–H and loses L as HL; and in this step H₂S replaces the grafted group's L with SH, releasing HL, changing the ligand L", "Core levels after a step on α-cristobalite SiO₂(101) with 4.9 single silanols per nm²: first Sb(OEt)₃ binds at O–H and loses OEt as EtOH; and in this step HY replaces the grafted group's OEt with Y, releasing EtOH, changing the molecule HY"], "slab": "The slab was cut from the bulk crystal, with two sheets of tetrahedra. Its lowest layers are held at the bulk's places, and their cut bonds are capped with H. Its top was annealed with the learned potential PET-MAD-S 1.6, and r²SCAN+rVV10 then chose among several forms. Here its cell has 65 O, 32 Si, 21 H, Sb, 2 C and S in all, on 1.63 nm², which makes 0.61 of the added species per nm².", "definition": "A binding energy is the energy that takes one electron out of that atom's core shell, with the other electrons relaxed and the nuclei held, as in the main line of an X-ray photoelectron spectrum (XPS). It counts from the clean face's vacuum level, with the substrate's own lines held where they are on the clean face, as spectra are aligned in practice. A measured spectrum counts from the sample's Fermi level, and so lies several eV lower, so it's the distances between the lines here, the substrate's included, that compare with one. A shift is this line less the other, so that a positive one is a higher binding energy. Its initial-state part is the change in the depth of the shell's Kohn–Sham level without a hole, and its final-state part is the rest, which is negative where the hole is better screened. Satellites, multiplets and vibrations are left out.", "method": "Plane-wave PAW DFT in VASP 6.6.1, in r²SCAN, HSE06 and PBEsol, all on that one structure, with a cutoff of 450 eV, real-space projectors, Gaussian smearing of 0.05 eV, the Γ point, and the Coulomb kernel cut off across the vacuum. The PAW files are O, Si_GW, H, Sb_d_GW, C and S_GW. Each energy is the difference of two self-consistent total energies, with and without the hole (ΔSCF). The hole is spherical and has no spin, and the rest of the core is frozen. The runs have no spin. The electron leaves the slab. Our own classical correction turns the thin slab, with a hole in every cell, into a thick solid with one hole. It treats the hole as a charge in a layered dielectric (after Komsa and Pasquarello, Phys. Rev. Lett. 110, 095505, 2013), whose permittivity is the slab's own answer to a field in r²SCAN. With a hole the bands' fillings are held, with few or no empty bands, so VASP's warnings of too few bands and of their order are expected. The energy is minimised until a step gains under 3 meV, or for at most 16 steps (twice, if those still gain over 30), in PBEsol from the ground state's orbitals, and then in each other functional from the last one's. That aims at the state which grows out of the ground state, though where the hole pulls an empty level down, electrons can drift into it. Charges are Bader's, from critic2, and count the hole's own. They're only a rough guide to a shift, since a hole makes its atom's basin swell, and the border between two atoms of one element moves easily. So a species' gain of Bader electrons overstates what the hole draws from the slab, most of all where its atom is bonded to the surface. A bond here is a distance within about 0.4 Å of the sum of two covalent radii.", "scale": "The calculation gives only differences, so each functional is made to match one measured line of each element, which no shift depends on: Sb 3d5/2 at 528.2 eV from the Fermi level in antimony (as given by the X-Ray Data Booklet), with HSE06 made to match r²SCAN on SbH3 gas instead; S 2p3/2 at 170.2 eV in H2S gas (as given by Jolly, 1980); O 1s at 539.9 eV in H2O gas (as given by Ozaki et al., 2016); C 1s at 290.84 eV in CH4 gas (as given by Wang and Chong, 2025); Si 2p3/2 at 107.1 eV in SiH4 gas (our estimate from the 107.3 eV that Ozaki et al., 2016 give for Si 2p, which we take for the doublet's centre). ", "known_errors": "Our lab check was on OH, water and small molecules on oxides, half of them on TiO₂. r²SCAN missed 14 measured shifts between two lines of one element in one sample by 0.30 eV on average, or 11% of their mean size (HSE06 by 0.31 eV and PBEsol by 0.29 eV), and by 1.1 at most, and had the right sign in 14 of the 14 of 0.2 eV or more. It missed 4 distances between lines of unlike elements by 0.34 eV on average, or 0.16% (HSE06 by 0.26 eV and PBEsol by 0.53 eV), and by 0.5 at most. That met our own marks. It had no case like this one, with such a species on this sort of substrate, so these values' errors may be larger. The scale of Sb is set in a metallic crystal, and carries over to other materials less well. On such scales r²SCAN's binding energies of gases were off from measurements by -0.1 to +0.1 eV for Sn, -1.2 to -0.3 eV for Ti, -1.1 to -0.3 eV for Cr, +0.3 to +0.4 eV for Fe and +0.2 to +0.9 eV for Co (at most 0.3%), and no other element was tested. A distance between such a line and another element's has that error too, and shifts between like compounds should be surer. On the molecules by which we chose the PAW files, r²SCAN's shifts differed on average from those of all-electron PySCF, whose whole core relaxes, by 0.01 eV for Sb (0%; 3 molecules; 0.03 eV in the final-state part alone), 0.29 eV for S (6%; 6 molecules; 0.05 eV in the final-state part alone), 0.03 eV for O (2%; 8 molecules; 0.05 eV in the final-state part alone), 0.05 eV for C (1%; 10 molecules; 0.03 eV in the final-state part alone) and 0.18 eV for Si (7%; 6 molecules; 0.11 eV in the final-state part alone). In tests on a few insulators and semiconductors, a line moved by 0.03 eV on average and 0.16 at most with the holes twice as far apart, at the same coverage (21 holes, in PBEsol); by 0.03 eV on average and 0.10 at most with a thicker slab (9 holes, in PBEsol); by 0.01 eV on average and 0.08 at most with a finer k-mesh (15 holes, in PBEsol); by 0.03 eV on average and 0.13 at most with a cutoff of 600 eV and exact projectors (9 holes, in r²SCAN). Between our thin slabs of one compound, the distance of the substrate's own lines from each other varies by up to about 0.4 eV (0.7 in SrTiO₃). No shift of a surface species from a free molecule was checked against measurements, and such a one also has the error of the face's vacuum level. The lines are for this coverage, and include the field of the species in the other cells. In three PBEsol tests outside metals, a quarter of the coverage moved a line by 0.14 to 0.37 eV, or 14 to 27% of the species' change to the vacuum level. A line also depends on its structure: bonds 0.02 Å shorter moved one molecule's Hf 4f by 0.22 eV.", "substrate": {"about": "Its own lines are of a hole on one atom near the clean slab's middle, which is only 4 Å under its outermost atoms, moved by their initial-state shifts to the mean of that element's atoms there.", "binding_energy_eV": {"Si 2p3/2": {"r²SCAN": 108.64, "HSE06": 108.69, "PBEsol": 108.4}, "O 1s": {"r²SCAN": 537.97, "HSE06": 537.95, "PBEsol": 537.94}}, "electronic_permittivity_in_the_slab's_middle_in_r²SCAN": 2.2, "change_of_the_vacuum_level_from_the_clean_face's_in_r²SCAN_eV": -0.29}, "lines": [{"line": "Sb 3d5/2", "atom": "Sb1", "which_is": "Sb in C2H6OSSb, bonded to O and S, and to O of the surface", "atoms_like_it_with_itself": 1, "bond_lengths_ang": {"O": [1.98], "S": [2.43], "surface O": [1.95]}, "height_over_the_clean_face's_outermost_heavy_atom_ang": 1.4, "doubt": "Its energy was slow to settle, probably as electrons drifted into a level that the hole pulls down. So every functional's value may include some or all of that transfer, and a measured line may be split, or lie higher. ", "binding_energy_eV": {"r²SCAN": 536.21, "HSE06": 536.34, "PBEsol": 536.13}, "shifts": [{"from": "free Sb(OEt)3's Sb bonded to 3 O", "eV": {"r²SCAN": 0.32, "HSE06": 0.31, "PBEsol": 0.3}, "initial-state_part_in_r²SCAN_eV": 1.04, "final-state_part_in_r²SCAN_eV": -0.72}], "in_r²SCAN": {"bader_charge_without_and_with_the_hole_e": [1.73, 2.0], "species'_gain_of_bader_electrons_with_the_hole": 0.22, "correction_for_the_hole's_images_already_included_eV": 2.2}}, {"line": "S 2p3/2", "atom": "S2", "which_is": "S in C2H6OSSb, bonded to H and Sb", "atoms_like_it_with_itself": 1, "bond_lengths_ang": {"H": [1.35], "Sb": [2.43]}, "height_over_the_clean_face's_outermost_heavy_atom_ang": 2.6, "doubt": "Its energy was slow to settle, probably as electrons drifted into a level that the hole pulls down. So every functional's value may include some or all of that transfer, and a measured line may be split, or lie higher. ", "binding_energy_eV": {"r²SCAN": 168.29, "HSE06": 168.31, "PBEsol": 168.34}, "shifts": [{"from": "free H2S's S bonded to 2 H", "eV": {"r²SCAN": -1.91, "HSE06": -1.89, "PBEsol": -1.86}, "initial-state_part_in_r²SCAN_eV": 0.05, "final-state_part_in_r²SCAN_eV": -1.96}], "in_r²SCAN": {"bader_charge_without_and_with_the_hole_e": [-0.39, -0.22], "species'_gain_of_bader_electrons_with_the_hole": 0.13, "correction_for_the_hole's_images_already_included_eV": 2.25}}, {"line": "O 1s", "atom": "O3", "which_is": "O in C2H6OSSb, bonded to C and Sb", "atoms_like_it_with_itself": 1, "bond_lengths_ang": {"C": [1.44], "Sb": [1.98]}, "hydrogen_bonds": ["accepted from O, 1.66 Å from the H"], "height_over_the_clean_face's_outermost_heavy_atom_ang": 1.3, "doubt": "Its energy was slow to settle, probably as electrons drifted into a level that the hole pulls down. So every functional's value may include some or all of that transfer, and a measured line may be split, or lie higher. ", "binding_energy_eV": {"r²SCAN": 537.28, "HSE06": 537.25, "PBEsol": 537.43}, "shifts": [{"from": "the substrate's own line", "eV": {"r²SCAN": -0.7, "HSE06": -0.7, "PBEsol": -0.51}, "initial-state_part_in_r²SCAN_eV": 0.04, "final-state_part_in_r²SCAN_eV": -0.74}, {"from": "free Sb(OEt)3's O bonded to C and Sb", "eV": {"r²SCAN": 0.32, "HSE06": 0.31, "PBEsol": 0.33}, "initial-state_part_in_r²SCAN_eV": 1.01, "final-state_part_in_r²SCAN_eV": -0.69}], "in_r²SCAN": {"bader_charge_without_and_with_the_hole_e": [-1.18, -0.71], "species'_gain_of_bader_electrons_with_the_hole": 0.14, "correction_for_the_hole's_images_already_included_eV": 2.21}}, {"line": "C 1s", "atom": "C4", "which_is": "C in C2H6OSSb, bonded to 2 H, O and C", "atoms_like_it_with_itself": 1, "bond_lengths_ang": {"H": [1.1, 1.1], "O": [1.44], "C": [1.51]}, "height_over_the_clean_face's_outermost_heavy_atom_ang": 2.1, "doubt": "Its energy was slow to settle, probably as electrons drifted into a level that the hole pulls down. So every functional's value may include some or all of that transfer, and a measured line may be split, or lie higher. ", "binding_energy_eV": {"r²SCAN": 292.01, "HSE06": 292.03, "PBEsol": 292.05}, "shifts": [{"from": "free Sb(OEt)3's C bonded to 2 H, O and C", "eV": {"r²SCAN": 0.22, "HSE06": 0.22, "PBEsol": 0.25}, "initial-state_part_in_r²SCAN_eV": 0.72, "final-state_part_in_r²SCAN_eV": -0.5}], "in_r²SCAN": {"bader_charge_without_and_with_the_hole_e": [0.47, -0.56], "species'_gain_of_bader_electrons_with_the_hole": 0.1, "correction_for_the_hole's_images_already_included_eV": 2.25}}, {"line": "C 1s", "atom": "C5", "which_is": "C in C2H6OSSb, bonded to 3 H and C", "atoms_like_it_with_itself": 1, "bond_lengths_ang": {"H": [1.09, 1.09, 1.09], "C": [1.51]}, "height_over_the_clean_face's_outermost_heavy_atom_ang": 1.5, "doubt": "Its energy was slow to settle, probably as electrons drifted into a level that the hole pulls down. So every functional's value may include some or all of that transfer, and a measured line may be split, or lie higher. ", "binding_energy_eV": {"r²SCAN": 290.3, "HSE06": 290.3, "PBEsol": 290.31}, "shifts": [{"from": "free Sb(OEt)3's C bonded to 3 H and C", "eV": {"r²SCAN": -0.13, "HSE06": -0.13, "PBEsol": -0.15}, "initial-state_part_in_r²SCAN_eV": 0.51, "final-state_part_in_r²SCAN_eV": -0.64}], "in_r²SCAN": {"bader_charge_without_and_with_the_hole_e": [0.07, -1.08], "species'_gain_of_bader_electrons_with_the_hole": 0.06, "correction_for_the_hole's_images_already_included_eV": 2.21}}, {"line": "O 1s", "atom": "O6", "which_is": "surface O bonded to Si, and to Sb of the species", "atoms_like_it_with_itself": 1, "bond_lengths_ang": {"Si": [1.61], "species Sb": [1.95]}, "height_over_the_clean_face's_outermost_heavy_atom_ang": -0.3, "doubt": "Its energy was slow to settle, probably as electrons drifted into a level that the hole pulls down. So every functional's value may include some or all of that transfer, and a measured line may be split, or lie higher. ", "binding_energy_eV": {"r²SCAN": 537.09, "HSE06": 537.05, "PBEsol": 537.13}, "shifts": [{"from": "the substrate's own line", "eV": {"r²SCAN": -0.89, "HSE06": -0.91, "PBEsol": -0.82}, "initial-state_part_in_r²SCAN_eV": -0.2, "final-state_part_in_r²SCAN_eV": -0.69}], "in_r²SCAN": {"bader_charge_without_and_with_the_hole_e": [-1.47, -0.85], "correction_for_the_hole's_images_already_included_eV": 2.1}}], "agreement_of_the_functionals": {"shifts_whose_sign_they_agree_on": 7, "shifts_whose_sign_they_disagree_on": 0, "their_mean_span": "0.06 eV, or 10% of the shifts' mean size"}, "clean_face's_top_atoms'_binding_energies_in_r²SCAN_eV": ["O bonded to H and Si, 0.3 Å deep: 538.52", "O bonded to 2 Si, 1.3 Å deep: 538.13", "O bonded to 2 Si, 1.9 Å deep: 538.04", "O bonded to 2 Si, 2.9 Å deep: 537.98"], "structure": {"about": "In Å, with z along the outward normal. The atoms with lines are numbered, and the rest of the species and the slab's nearest atoms follow.", "cell_ang": [[12.857, 0.0, 0.0], [-2.052, 12.692, 0.0], [0.0, 0.0, 22.0]], "atoms": ["Sb1 0.00 0.00 0.00", "S2 -2.08 0.29 1.23", "O3 0.42 1.93 -0.14", "C4 1.46 2.47 0.70", "C5 1.99 3.74 0.07", "O6 -0.86 0.13 -1.74", "H 2.39 3.54 -0.93", "H 1.20 4.49 -0.03", "H 2.78 4.16 0.68", "H 2.27 1.74 0.80", "H 1.05 2.68 1.69", "H -2.48 1.26 0.38", "Si -0.95 -0.57 -3.19", "H -0.61 2.99 -0.89", "O -0.38 0.48 -4.28", "O -1.23 3.61 -1.34", "O -2.46 -1.02 -3.55", "O -0.09 -1.94 -3.23", "O 2.69 0.26 -1.40", "H -3.36 3.28 -1.44", "O 1.60 1.89 -3.16", "O 0.44 5.25 -2.71", "O 4.19 2.05 -2.72", "O 2.96 5.41 -3.40", "Si 2.93 1.04 -2.82", "H 2.97 -0.66 -1.37", "Si 0.42 1.89 -4.26", "O -4.29 3.24 -1.71", "Si -0.83 4.25 -2.77", "O -3.78 1.19 -3.32"]}, "run_times": ["the ground state of a slab in VASP, in PBEsol and then r²SCAN and then HSE06, with its answer to a field (122 atoms): 3,720 s on 16 vCPUs (AMD EPYC).", "a core hole of a slab in VASP, in PBEsol and then r²SCAN and then HSE06, 6 runs (122 atoms): 1,196 to 1,536 s each on 16 vCPUs (AMD EPYC, Intel Xeon)."]}